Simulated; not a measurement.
{"formula": "WMoO4", "space_group": "P-1", "property": "magnetic ground state among collinear orders", "method": {"name": "r²SCAN", "program": "dft", "known_error": "On oxides and halides that come out as metals without a U in our tests, it told rightly whether a magnet has a net moment or is an antiferromagnet in 25 of 44, and gave moments to 32 of 38 that have no magnetic order. Its competing phases and elements may have used one too. Put on one zero, their energies agreed within 0.13 meV per atom in nine of ten, but about one magnetic run in fifty ended in another state."}, "notes": ["The moments are spins alone, and a site's is that within a sphere whose radius is about 0.4 of its atom's shortest bond. That holds only a third to three quarters of a 4d or 5d ion's spin.", "The values with spin–orbit coupling rest on a further run, with no atom moved and the spins started along c. All the others leave it out.", "Without a U, r²SCAN can turn an insulating oxide or halide with moments into a metal.", "r²SCAN can give a metal moments that are too large, or that the real one lacks, and can choose the wrong order."], "caution": "Some of these results are doubtful; see the notes after them.", "structure": {"cell": {"a": 4.885, "b": 5.565, "c": 5.601, "alpha": 119.15, "beta": 90.15, "gamma": 90.21}, "sites": [["W", "2i", 0.0091, 0.0168, 0.2836], ["Mo", "2i", 0.4932, 0.5142, 0.7866], ["O", "2i", 0.193, 0.8034, 0.9106], ["O", "2i", 0.2171, 0.77, 0.3801], ["O", "2i", 0.2793, 0.2629, 0.8765], ["O", "2i", 0.2973, 0.2953, 0.4051]], "relaxed_in": "r²SCAN", "starting_structure": "a calculated one from the Alexandria database"}, "values": {"magnetic_order": "antiferromagnetic", "kind_of_order_is_decided_in_this_method": true, "net_moment_μB_per_formula_unit": 0.0, "site_moments_μB": {"W": [0.03, -0.03], "Mo": [0.5, -0.5]}, "with_spin_orbit": {"sizes_of_spin_moments_μB": {"Mo": 0.49}}, "without_it_on_the_same_k_points": {"sizes_of_spin_moments_μB": {"Mo": 0.5}}, "list_of_orders": [{"order": "spins opposed in all of the Mo–Mo pairs at 2.80 Å and none at 4.87 Å (1.0 μB on Mo)", "energy_meV_per_magnetic_atom": -201}, {"order": "spins opposed in all of the Mo–Mo pairs at 2.80 Å and all at 4.87 Å (1.0 μB on Mo)", "energy_meV_per_magnetic_atom": -198}, {"order": "the ground state's order (spins opposed in half of the Mo–Mo pairs at 2.80 Å and 1/4 at 4.87 Å)", "energy_meV_per_magnetic_atom": -58}, {"order": "spins opposed in none of the Mo–Mo pairs at 2.80 Å and all at 4.87 Å", "energy_meV_per_magnetic_atom": -24}, {"order": "parallel spins", "energy_meV_per_magnetic_atom": 0}]}, "ground_state": {"method": "r²SCAN", "program": "dft", "energy_above_hull_meV_per_atom": 0}, "notes_on_the_results": {"notes": ["By their coarse meshes of k-points, the list's energies can be several meV off.", "The crystal's relaxation began in space group Cmmm with 6 atoms in the primitive cell, and didn't keep that symmetry.", "Spins are opposed in all of the Mo–Mo pairs at 2.47 Å and in none at 3.14 Å. The spins form (0 1 −1) layers 2.2 to 2.6 Å apart, two up and two down.", "This is the lowest state found from 25 collinear starts. The list's distances and energies, per Mo, are from rougher runs with fewer k-points, on one structure from earlier in the search, far from the final one. With the two compared states relaxed and with the full k-points, this state lies 742 meV per Mo below parallel spins. The order that is lowest in the list ends 377 meV per Mo above this one.", "This order ends lower than in the list, after a relaxation that strains the crystal by up to 1.1% and shifts atoms by up to 0.18 Å.", "This order's structure is far from that of the state with which it's compared, and no relaxation from it ended with parallel spins, so their difference needn't be a coupling of the spins."]}}